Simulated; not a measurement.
{"formula": "Mn2Au5", "space_group": "C2/m", "property": "magnetocrystalline anisotropy and orbital moments", "method": {"name": "r²SCAN with spin–orbit coupling, in the projected form, by second variation, summed by tetrahedra", "program": "dft", "known_error": "On 20 ferromagnetic metals in our tests, given their measured structures and orders, it had the measured easy direction for 16 and the anisotropy constant within a factor of two for 10, but another order can reverse its sign. r²SCAN has no unique form for spins that can tilt. On 60 random magnets with small cells, in the DFT code but with smearing, older PAW data and coarser k-meshes, the spin–orbit part in its multicollinear form, which we trust less, differed from the projected form's by a median of 21%, and had the other sign for 6. In the projected form, second variation came within 10% of self-consistent runs for 56 of the 58 of those that had both."}, "notes": ["In the calculated order, spins are opposed in all of the Mn–Mn pairs at 2.98 Å and in none at 3.93 Å. The real crystal's pattern can be another.", "With so heavy an element, second variation can be a third off a self-consistent result.", "The anisotropy is for 0 K, and includes the dipolar energy. We haven't tested the orbital moments against measurements.", "An element's sites are numbered as they come in the structure.", "The remaining notes are on the crystal's structure and ground state.", "r²SCAN can give a metal moments that are too large, or that the real one lacks, and can choose the wrong order."], "values": {"anisotropy_constant_MJ_per_m3": 1.38, "anisotropy_energy_meV_per_magnetic_atom": 0.51, "easy_axis": "[−0.38 0 1]", "hard_axis": "[1 0 0.90]", "direction_is_clear_of_the_k_point_error": true, "orbital_moments_μB": {"spins along [−0.38 0 1]": {"Mn": -0.002, "Au3": 0.01}, "spins along b": {"Mn": 0.001, "Au3": 0.009}}}, "structure": {"cell": {"a": 9.293, "b": 3.929, "c": 6.519, "beta": 97.79}, "sites": [["Mn", "4i", 0.4245, 0, 0.2837], ["Au", "2a", 0, 0, 0], ["Au", "4i", 0.1359, 0, 0.4287], ["Au", "4i", 0.2842, 0, 0.8543]], "relaxed_in": "r²SCAN", "starting_structure": "a measured one from the Crystallography Open Database"}, "ground_state": {"method": "r²SCAN", "program": "dft", "energy_above_hull_meV_per_atom": 7, "magnetic_order": "antiferromagnetic"}, "notes_on_the_results": {"notes": ["Spin–orbit coupling is added to the collinear state by second variation. In r²SCAN the spin moments within atomic spheres are Mn ±4.29 μB.", "The easiest direction is [−0.38 0 1]. Spins along b cost 0.51 meV per magnetic atom more, and along [1 0 0.90], the hardest, 0.99. The barrier between the first two is K = 1.38 MJ/m³, to within about 0.14 from the k-points and how they are summed.", "In meV per magnetic atom, the energy along b less that along [−0.38 0 1] is made of +0.57 from spin–orbit coupling in second variation with smearing, +0.01 from removing the smearing and −0.07 from the dipolar fields between the atoms (without a sample's shape). Half the change in each element's spin–orbit energy is Mn +0.03, Au +0.52. That splits what two elements cause together equally between them, and would add up to the first part if second order were exact.", "Orbital moments are means over a site's atoms, projected on orthogonalised (Löwdin) atomic orbitals, in second variation, and positive where parallel to the atom's spin.", "The dipolar part is summed over the spin density of the run without spin–orbit coupling. It leaves out each atom's field on itself, taking an atom to be all the points that lie nearest to it.", "In its projected form, r²SCAN sees the spin density only along the direction that is being tested, so a tilt of the spins away from that direction has no exchange field.", "The finest k-mesh has 9,720 points. The directions' energies are summed on it by tetrahedra, which have no smearing but converge more slowly with the k-mesh. The density, the spin and orbital moments and the elements' shares have a Gaussian smearing of 0.1 eV. The PAW data and the cutoff, of 528 eV, are the defaults of the DFT code."]}, "run_times": {"this_property": ["r²SCAN single point (7 atoms, 360 k-points, spin-polarised): 38 s on 8 vCPUs (Intel Xeon).", "NumPy and SciPy, dipolar sum over the spin density: 3 s on 8 vCPUs (Intel Xeon).", "r²SCAN single point with force-theorem magnetic anisotropy, continued from the converged state, 2 runs (7 atoms, 360 k-points, spin-polarised): 8.4 min (2,880-point k-mesh for the non-self-consistent bands) and 18 min (9,720-point k-mesh for the non-self-consistent bands) on 8 vCPUs (Intel Xeon).", "Together these used 3.6 vCPU-hours."]}}